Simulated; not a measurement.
{"formula": "K2U2SnTe6", "space_group": "C2/m", "property": "refractive index and optical absorption", "method": {"name": "r²SCAN+rVV10 by independent particles, moved to HSE06's gap, without excitons, local fields, phonons or spin–orbit coupling", "program": "dft", "known_error": "We have no test on magnets, and in our tests on 54 other crystals with direct gaps over 1.2 eV, it missed the refractive index measured below the gap by 3% on average."}, "notes": ["Spin–orbit coupling, which is left out, splits a partly filled f shell, and may change the gap and this spectrum markedly.", "The onsets share the error of HSE06's gap. We have no test on such magnets, and in our tests on four magnetic dioxides of actinides HSE06 missed the measured gap by 0.3 eV on average.", "The remaining notes are on the crystal's structure and ground state.", "A partly filled 5f shell has several states in r²SCAN, and a calculation can end in one that is up to 0.1 eV per atom above the lowest, with another gap and another ranking of the magnetic orders.", "The ground state's moments on uranium are the spins alone, without the orbital moments that spin–orbit coupling brings. The real moments on uranium, and their order, may be quite different, or they may vanish.", "r²SCAN+rVV10 can choose the wrong magnetic order, or give one to a crystal that really has none."], "caution": "Some of these results are doubtful; see the notes after them.", "structure": {"cell": {"a": 7.737, "b": 13.504, "c": 8.498, "beta": 107.04}, "sites": [["K", "4g", 0, 0.1619, 0], ["U", "4h", 0, 0.3326, 0.5], ["Sn", "2c", 0, 0, 0.5], ["Te", "4i", 0.2801, 0, 0.2871], ["Te", "8j", 0.2412, 0.1706, 0.7104]], "relaxed_in": "r²SCAN+rVV10", "starting_structure": "a calculated one from the Alexandria database"}, "values": {"refractive_index_at_long_wavelengths": 2.97, "electronic_permittivity": 8.82, "refractive_index_at_589_nm": 1.62, "refractive_index_at_589_nm_by_polarisation": {"at 3° from a": 0.57, "along b": 2.12, "nearly perpendicular to the ab plane": 2.53}, "birefringence_at_long_wavelengths": 1.015, "birefringence_at_589_nm": 1.962, "abbe_number": null, "onset_of_direct_absorption_at_1_per_μm_eV": 1.42, "onset_above_band_gap_eV": 0.02, "onset_of_direct_absorption_at_10_per_μm_eV": 1.42, "direct_absorption_at_589_nm_per_μm": 14, "efficiency_of_an_ideal_solar_cell_0.5_μm_thick_by_direct_absorption_percent": 32.1}, "ground_state": {"method": "r²SCAN+rVV10", "program": "dft", "energy_above_hull_meV_per_atom": 29, "magnetic_order": "antiferromagnetic"}, "notes_on_the_results": {"notes": ["Every transition is moved up by 0.99 eV, which makes the least direct gap 1.42 eV, as in HSE06. The band gap in HSE06 is 1.39 eV, and without phonons nothing is absorbed between the two.", "The transition across r²SCAN+rVV10's least direct gap is weak: its Kane energy 2|p|²/m is 0.17 eV, as a mean over polarisations. That is summed over the 2 transitions within about 0.03 eV of the lowest. The first transition at that point whose mean Kane energy is 1 eV or more lies 2.44 eV higher. But absorption is strong just above that gap, so the transition across the least direct gap doesn't describe the edge.", "Some polarisation reaches 1 per μm at 1.42 eV, and at 2.02 eV all of them do, a spread of 0.61 eV. The first polarisation lies along a and the last nearly perpendicular to the ab plane, 88° apart.", "Up to 8 eV, the mean ε₂, smoothed by 0.1 eV, has peaks of 12 at 1.5 eV, 10 at 4.7 eV and 10 at 5.4 eV.", "Light of 589 nm lies above the direct gap, so the index there is the real part of a complex one, which we haven't tested and which can change fast with the wavelength. The mean index rises by 0.2619 from 656 to 486 nm, for an Abbe number of 2.4, which doesn't count, since the crystal absorbs at or near those wavelengths.", "Sunlight (AM1.5G) offers 33.1 mA/cm² above the band gap of 1.39 eV, of which a film 500 nm thick on a mirror, with no reflection at its front, absorbs 31.8. With only the radiative loss of a perfect absorber with that gap, a film's efficiency would be 32.1%. That is as uncertain as the absorption near the edge.", "The shift exceeds the gap that it corrects, so the strength of the absorption near the edge is uncertain. Where that absorption is strong, the index is uncertain too, even at long wavelengths. In a magnet one shift for all transitions is crude, and those within an ion's own shell, which colour many such crystals, are missing. With uranium, spin–orbit coupling could lower the edge by anything from almost nothing to about 1.2 eV, and no value from this spectrum is corrected for that. If p, d or f levels of uranium and Te form a band edge, spin–orbit coupling mixes them, which can brighten a weak or forbidden transition, though not one that parity forbids, and can shrink the spread between polarisations. r²SCAN+rVV10 misplaces the f levels of uranium, so the transitions from or to them are unreliable.", "The remaining notes are on the crystal's structure and ground state.", "The ground state's band edges weren't searched for again with spin–orbit coupling, so its gap with that may be too wide.", "In r²SCAN+rVV10, a gap as narrow as this crystal's is often half the real one, or less."]}, "run_times": {"this_property": ["HSE06 single point with band energies, 2 runs (22 atoms, 8 k-points, bands at 8 k-points, spin-polarised): 52 to 58 min each on 32 vCPUs (Intel Xeon).", "PBEsol+U single point, 2 runs (22 atoms, 4 k-points, spin-polarised): 58 to 88 s each on 4 vCPUs (Intel Xeon).", "PBEsol+U search for the lowest filling of the orbitals (22 atoms, 4 k-points, spin-polarised, light settings): 14 min on 4 vCPUs (Intel Xeon).", "r²SCAN+rVV10 single point with independent-particle optics, 2 runs (22 atoms, 48 k-points, spin-polarised): 4.4 min (1 k-point for the optics, 79 empty bands) and 59 min (190 empty bands, k·p interpolation between the k-points) on 16 vCPUs.", "Together these used 76 vCPU-hours."]}}